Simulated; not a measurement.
{"defect": "interstitial O", "place": "1.6 Å into the amorphous HfO₂ from interface 2, the first interface of SiO₂ with HfO₂", "stack": "HfO₂/SiO₂ on Si(001)", "series": ["interstitial O in a stack of HfO₂/SiO₂ on Si(001), by its depth at interface 2, the first interface of SiO₂ with HfO₂"], "model": "The clean cell has 289 atoms and is 10.9 × 10.9 Å in the plane. It repeats 16 Å of Si, 6 Å of amorphous SiO₂, 10 Å of amorphous HfO₂ and 6 Å of amorphous SiO₂, with no vacuum. The cell is a periodic stack of 16 Å of Si(001), at its own r²SCAN lattice in the plane, and 10 Å of amorphous HfO₂, of about 9.5 g/cm³, with 6 Å of amorphous SiO₂ between them on each side. The channel's two faces have 24 Si–O and 4 Si–H bonds, and 2 Si–Si between their own atoms. The film has just enough oxygen to close every shell. The learned potentials NEP89 and PET-MAD melted the film and cooled it over about 160 ps, with restraints that kept the faces' chosen bonds, the layers and a small dipole, and kept it from crystallising. It was chosen from several such quenches for a clean gap and a weak field in the channel, in r²SCAN. r²SCAN made and undid 24 defects in it, to let it settle, and relaxed its atoms and its period. A real interface has many local structures, and this is only one model.", "method": "Plane-wave PAW DFT in our DFT code, with waves that fade out about a cutoff of 510 eV and end at 561, the one k-point (¼, ¼, ¼) and 0.01 eV of Gaussian smearing. The meta-GGA r²SCAN and the screened hybrid HSE06 each relaxed all the atoms, at a fixed lattice. The learned potential PET-MAD, which knows no charge, relaxed 118 starts near this site and proposed 32 forms. Rough neutral single points, and then the relaxed states' orbitals, suggested which charges could be stable with the Fermi level between about -1.6 and 2.7 eV on HSE06's scale below. No charge past ±4 was tried, nor past ±2 in a cell that differs from the clean one only by an O atom or an added H. r²SCAN relaxed the likeliest forms, and some that were built by rule, with the charge 0, −1 or −2. In each charge that it held, it also relaxed any new form among the lowest two that another learned potential found from those forms and 32 or more distortions. That search had two rounds, whose starts and forms are counted together, repeats included. The second had more and other distortions, and handed up to twice as many forms to r²SCAN. HSE06 relaxed the lowest of them and further starts, with the charge −1 or −2. Each charge's lowest state was then solved again, in every functional, with a free spin and a search for lower electronic states. A charge counts only if it stays at the defect. Its periodic images are removed by this study's own solution of Komsa and Pasquarello's model, with a Gaussian charge and a fitted dipole between layers of calculated permittivity, lined up at the far atoms. As a check, HSE06 relaxed each state again in a cell of twice the area, without that search. A layer's band edges are calculated apart, in the same functional on a k-mesh, and lined up by the potential at its inner atoms. They are the bulk material's, and lack a thin layer's confinement, though a monolayer's are those of the lone sheet. A crystal's have r²SCAN's shift from spin–orbit coupling, which nothing else has, and a glass's lie in the tails of its bands. No energy has vibrations or temperature.", "known_errors": "Against 10 measured levels of dangling bonds at Si and SiC under SiO₂, HSE06 was 0.58 eV off on average (28% of the gap). That failed our check, as it did no better between like cases than predicting no change. On Si its +1/0 levels were on average 0.31 eV too low (28%), and its 0/−1 levels 0.13 eV too high (12%). On SiC those of a C adatom over a second-layer C, which may not be the measured centre, were 2.01 eV too high (62%). Against 46 measured levels of main-group defects in bulk crystals, placed in the middle of such stacks' channels, HSE06 gave a value for 43, and was 0.13 eV off on average (7% of the gap). That missed our marks, but beat predicting no change between like cases. Against 24 measured levels of transition metals placed likewise, HSE06 was 0.18 eV off on average (13% of the gap). That passed our check. Against 9 measured levels in insulators, which are less surely assigned, HSE06 gave a value for 7, and was 0.54 eV off on average (8% of the insulator's calculated gap), mostly too low. That missed our marks, but beat predicting no change between like cases. Against 36 measured valence offsets at insulators, HSE06 was 0.73 eV off on average (36% of their size), mostly too low. That missed our marks, but beat predicting no change between like cases. HSE06's isotropic hyperfine couplings were a median of 22% from 9 measured ones. That missed our marks, but beat predicting no change between like cases. This stack's HSE06 barrier for holes from Si into amorphous SiO₂, as a mean over its interfaces, is 0.61 eV (14%) under the median of 4 laboratories' measurements. This stack's HSE06 barrier for holes from amorphous HfO₂ into amorphous SiO₂, as a mean over its interfaces, is 0.54 eV (53%) under the median of 2 laboratories' measurements. This stack's HSE06 barrier for electrons from the valence edge of Si into amorphous SiO₂, as a mean over its interfaces, is 0.63 eV (15%) under the median of 2 laboratories' measurements. A 4×4 k-mesh moved r²SCAN's formation energies of seven defects by up to 0.03 eV (about 1%) in a stack on Si that is 12 Å wide, and a Si vacancy's by 0.18 eV (about 5%) in one of 11 Å. The search for forms had one round unless the method says two, and it can miss a lower one, above all in a glass. After one round, a harder search put some charge over 0.1 eV lower in r²SCAN in 18 of 70 random defects, by 0.55 eV on average (19% of those formation energies) and up to 1.3. After two, a third round did so in 8 of 50 others, by 0.47 eV on average (23% of those formation energies) and up to 1.0. A state with fewer than two unpaired electrons had our DFT code's light search for lower electronic states, and its standard one lowered none of 180 such states. In 139 defects, VASP's r²SCAN levels on the same structures differed by 0.02 eV on average (0.8% of the first layer's HSE06 gap).", "notes": ["None of the other charges that were tried gave HSE06 a deep level in that range. This cell can't show a shallow level.", "The defect may have further levels in its own layer's wider gap, since a charge whose orbital lies in the bands of Si can't be kept on it here."], "conventions": "Edges, levels and orbitals count from each functional's own valence edge of Si, where that layer comes nearest to the defect. A formation energy has the Fermi level there, and exchanges atoms with O₂ molecules. Atoms keep their numbers in the clean stack. The near atoms' places count from the defect's centre, with z across the layers. Each is at its periodic image nearest that, so a bond may cross the cell's edge. An IAO charge is an atom's charge in our DFT code's intrinsic atomic orbitals.", "band_edges_eV": {"HSE06": {"Si": {"valence": 0.0, "conduction": 1.13}, "amorphous SiO₂": {"valence": -3.5, "conduction": 3.97}, "amorphous HfO₂": {"valence": -3.19, "conduction": 2.36}}, "HISS": {"Si": {"valence": 0.0, "conduction": 1.41}, "amorphous SiO₂": {"valence": -4.02, "conduction": 4.52}, "amorphous HfO₂": {"valence": -3.62, "conduction": 2.74}}, "TASK": {"Si": {"valence": 0.0, "conduction": 1.0}, "amorphous SiO₂": {"valence": -3.25, "conduction": 5.24}, "amorphous HfO₂": {"valence": -2.93, "conduction": 2.39}}, "r²SCAN": {"Si": {"valence": 0.0, "conduction": 0.76}, "amorphous SiO₂": {"valence": -2.91, "conduction": 3.45}, "amorphous HfO₂": {"valence": -2.68, "conduction": 1.77}}, "G₀W₀ from HSE06, in the bulk crystal, on HSE06's scale, with no like correction to the defect's levels": {"known_error": "G₀W₀'s edges aren't shown to be better than the hybrids'. It has no vertex terms or vibrations, its gap of Si is 1.41 eV, or 26% over the 1.12 measured at room temperature, and a start from r²SCAN made seven crystals' gaps 6 to 15% narrower.", "Si": {"valence": -0.55, "conduction": 0.86}}}, "lowest held charges as the Fermi level rises through the gap of Si": {"HSE06": ["−2"], "HISS": ["−2"], "TASK": ["−2"], "r²SCAN": ["−2"]}, "charge_states": [{"charge": "−2", "formation_energy_eV": {"HSE06": -2.26, "HISS": -2.13, "r²SCAN": -3.12}, "in_HSE06": {"net_spin_moment_mu_B": 0, "atoms": [{"atom": "O290", "bonds_angstrom": {"Hf144": 2.028, "Hf253": 2.211, "Hf182": 2.415, "Hf260": 2.506}, "bond_angles_degrees": [95.8, 98.2, 99.0, 105.8, 125.9, 136.1], "iao_charge": -0.81}, {"atom": "Hf144", "bonds_angstrom": {"O229": 2.005, "O290": 2.028, "O130": 2.081, "O158": 2.101, "O263": 2.139, "O196": 2.167}, "iao_charge": 1.52, "iao_charge_in_the_clean_stack": 1.58}, {"atom": "O195", "bonds_angstrom": {"Hf182": 2.056, "Hf253": 2.156, "Hf174": 2.172}, "bond_angles_degrees": [94.4, 113.3, 134.5], "iao_charge": -0.79, "iao_charge_in_the_clean_stack": -0.81}, {"atom": "Hf174", "bonds_angstrom": {"O125": 1.941, "O270": 2.002, "O172": 2.069, "O195": 2.172, "O193": 2.265, "O263": 2.311}, "iao_charge": 1.57, "iao_charge_in_the_clean_stack": 1.59}, {"atom": "O279", "bonds_angstrom": {"Hf274": 2.06, "Hf283": 2.109, "Hf148": 2.145}, "bond_angles_degrees": [102.0, 121.4, 135.6], "iao_charge": -0.77, "iao_charge_in_the_clean_stack": -0.81}], "new_bonds_angstrom": {"Hf144–O290": 2.03, "Hf174–O195": 2.17, "Hf182–O290": 2.42, "Hf253–O290": 2.21, "Hf260–O290": 2.51}, "broken_bonds_angstrom": {"Hf144–O195": 3.68, "Hf174–O279": 3.22}, "largest_move_of_a_host_atom_angstrom": {"within 5 Å": 1.71, "beyond": 0.33}, "included_correction_for_periodic_images_eV": -0.47, "near_atoms_angstrom": {"O290": [0.0, 0.0, 0.0], "Hf144": [-0.93, 1.15, 1.39], "Hf253": [1.8, -1.24, 0.34], "Hf182": [-1.64, -1.76, -0.15], "O259": [1.61, -0.38, -1.84], "Hf260": [1.08, 1.6, -1.6], "O158": [0.4, 2.44, 0.41], "O195": [0.04, -2.36, 0.86], "O263": [-1.76, -0.79, 1.77], "O164": [-1.28, -1.47, -2.08], "O179": [2.57, 0.31, 1.63], "O130": [-1.97, 2.46, 0.15], "O190": [-0.65, 1.8, -2.59], "O183": [2.76, 2.09, -0.43], "O229": [-0.4, 1.11, 3.32], "O215": [-3.54, -0.78, -0.08], "Si189": [1.94, -1.78, -2.6], "O196": [-2.86, 1.42, 2.34], "Hf174": [-1.02, -2.76, 2.72], "O125": [-2.39, -3.26, 1.44], "Hf274": [-3.84, -0.41, 1.98], "O172": [-1.12, -1.53, 4.38], "O270": [0.57, -3.97, 2.93], "O279": [-3.81, -1.51, 3.72], "Hf148": [-2.77, -0.81, 5.47], "O193": [-1.62, -4.62, 3.87], "Hf283": [-5.24, -3.01, 3.32]}}, "change of HSE06's formation energy in a cell of twice the area, eV": 0.08, "higher_forms_without_the_electronic_search": {"r²SCAN": [{"eV_higher": 0.28, "net_spin_moment_mu_B": 0, "new_bonds_angstrom": {"Hf144–O190": 2.01, "Hf182–O190": 2.52, "O190–Hf253": 2.18, "Hf260–O290": 2.01, "Si282–O290": 1.6}, "broken_bonds_angstrom": {"Hf144–O195": 3.99, "O190–Si282": 4.28}}, {"eV_higher": 2.66, "net_spin_moment_mu_B": 0, "new_bonds_angstrom": {"O190–Hf230": 2.11, "Si251–O290": 1.7, "Si282–O290": 1.65}}, {"eV_higher": 2.78, "net_spin_moment_mu_B": 0, "new_bonds_angstrom": {"Si138–O290": 1.61, "Hf140–O164": 1.95, "Si251–O290": 1.78}, "broken_bonds_angstrom": {"Si138–O164": 3.02, "O139–Hf140": 3.26}}, {"eV_higher": 3.24, "net_spin_moment_mu_B": 0, "new_bonds_angstrom": {"O190–Hf230": 2.16, "Hf245–O249": 2.45, "Si251–O290": 1.72, "Hf260–O290": 1.97}}]}}], "to_add_to_HSE06's_formation_energies_eV": {"with O from amorphous SiO₂ that is in equilibrium with the element Si": 4.29, "with O from amorphous HfO₂ that is in equilibrium with the element Hf": 5.2}, "charges_tried_and_not_held": {"HSE06": {"−1": "a hole lay in the stack's own filled states, wholly or in part"}}, "agreement_of_the_functionals": {"formation_energies_of_one_sign": "1 of 1"}, "run_times": ["r²SCAN relaxation in our DFT code, 22 runs (289 to 290 atoms): 156 to 4,457 s each on 16 vCPUs (AMD EPYC, AMD EPYC 9755, Intel Xeon, Intel Xeon 6975P-C).", "search of the defect's forms with the learned potential PET-MAD, 2 runs (290 atoms): 610 to 875 s each on 16 vCPUs (AMD EPYC, Intel Xeon).", "r²SCAN single point with a search for lower states in our DFT code, 3 runs (289 to 290 atoms): 184 to 204 s each on 32 vCPUs (AMD EPYC).", "r²SCAN rough single points on the proposed forms in our DFT code, 8 runs (290 atoms): 202 to 615 s each on 16 vCPUs (AMD EPYC, Intel Xeon).", "relaxations with a learned potential, and not DFT, 4 runs (290 atoms): 8 to 11 s each on one shared H100.", "HSE06 relaxation in our DFT code, 3 runs (289 to 290 atoms): 481 to 2,621 s each on 32 vCPUs (AMD EPYC, Intel Xeon).", "HSE06 single point with a search for lower states in our DFT code, 2 runs (289 to 290 atoms): 73 to 74 s each on one H100.", "HISS single point with a search for lower states in our DFT code (290 atoms): 108 s on one H100.", "HISS single point with a search for lower states in our DFT code (289 atoms): 100 s on one H200.", "TASK single point with a search for lower states in our DFT code (290 atoms): 22 s on one H100.", "TASK single point with a search for lower states in our DFT code (289 atoms): 215 s on 32 vCPUs (AMD EPYC).", "r²SCAN relaxation in our DFT code (289 atoms): 22 s on one H100.", "HSE06 relaxation in our DFT code (578 atoms): 81 s on one H200.", "HSE06 relaxation in our DFT code (579 atoms): 89 s on one H100."]}